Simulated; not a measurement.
{"material": "amorphous Al₆₃Y₃₇ oxide", "nominal_atomic_percent": {"Al": 25.2, "O": 60.0, "Y": 14.8}, "how_its_cells_were_made": "The learned potential PET-MAD-S 1.6 cooled 6 melts of about 100 atoms (starting temperature 3500 to 4100 K) at 77 to 91 K/ps, with its pressure corrected to DFT's, to 45% of their starting temperature, and then to 300 K in a few ps. VASP, in r²SCAN+rVV10 without spin, then relaxed each glass's atoms and volume at 0 K. Springs kept the hot anions from pairing. So fast a quench leaves more disorder than a real glass has, and the composition may really crystallise or unmix.", "cell": "Number 3 of 6. One cell's values scatter about the glass's.", "atoms_in_the_cell": {"Al": 25, "O": 60, "Y": 15}, "structure": {"method": "A learned potential's quench, last relaxed in r²SCAN+rVV10 by our DFT code.", "cubic_cell_side_angstrom": 10.761, "positions_angstrom": {"Al": [[8.26, 3.76, 6.98], [0.9, 2.76, 3.03], [4.41, 3.37, 1.67], [4.13, 1.24, 9.02], [8.92, 7.3, 0.92], [1.7, 0.89, 0.55], [8.8, 3.08, 3.56], [7.6, 9.53, 7.53], [1.17, 4.25, 8.04], [4.65, 10.32, 6.47], [2.96, 9.47, 2.18], [7.68, 9.59, 10.48], [0.23, 4.63, 5.6], [7.16, 5.15, 1.93], [2.23, 3.43, 10.24], [0.44, 9.28, 0.37], [9.21, 1.07, 8.79], [6.96, 0.43, 4.92], [8.65, 9.23, 4.66], [7.63, 5.53, 9.64], [4.12, 7.73, 6.09], [0.24, 5.66, 2.93], [4.69, 5.53, 0.06], [4.91, 0.08, 0.94], [0.96, 0.06, 3.74]], "O": [[7.46, 10.12, 3.59], [2.67, 1.78, 9.93], [8.78, 6.72, 10.07], [10.19, 9.68, 4.01], [8.44, 2.18, 7.64], [0.44, 5.56, 7.15], [7.93, 7.7, 4.56], [3.44, 9.01, 7.19], [10.24, 1.72, 3.68], [4.02, 3.84, 5.87], [1.06, 10.53, 10.07], [1.94, 5.78, 2.46], [8.43, 5.07, 8.13], [9.19, 9.11, 0.72], [5.88, 5.38, 9.55], [1.42, 3.9, 4.41], [5.34, 6.34, 4.37], [2.74, 6.93, 5.43], [6.63, 8.32, 10.1], [0.45, 7.9, 9.92], [1.2, 2.62, 1.13], [7.76, 1.95, 4.62], [10.59, 0.73, 7.89], [7.47, 4.32, 3.43], [8.09, 7.88, 7.36], [4.74, 9.3, 1.98], [6.94, 0.08, 0.72], [5.08, 6.76, 7.24], [1.13, 0.34, 5.62], [2.16, 9.47, 3.73], [0.66, 4.27, 9.79], [9.14, 1.79, 10.34], [2.02, 1.5, 3.52], [3.77, 6.93, 10.46], [0.43, 10.75, 1.74], [2.81, 4.18, 8.63], [5.93, 9.9, 7.61], [5.38, 2.5, 9.04], [5.2, 1.91, 1.2], [7.84, 4.44, 0.34], [8.31, 10.31, 8.97], [0.88, 3.09, 6.75], [10.74, 6.15, 4.58], [5.47, 4.88, 1.52], [4.13, 3.38, 3.33], [10.31, 6.46, 1.54], [8.39, 2.36, 1.92], [3.12, 0.26, 1.37], [5.08, 8.98, 5.21], [5.34, 0.93, 5.36], [10.27, 4.03, 2.72], [1.82, 8.52, 1.25], [7.48, 6.87, 1.85], [3.42, 4.27, 0.45], [9.38, 3.8, 5.53], [6.67, 4.24, 6.41], [3.54, 0.83, 7.36], [8.18, 10.36, 6.02], [4.6, 10.56, 9.95], [0.28, 8.6, 6.99]], "Y": [[3.32, 5.3, 4.14], [2.63, 2.11, 5.53], [4.82, 4.37, 7.8], [10.0, 1.48, 5.98], [9.0, 0.31, 2.14], [6.96, 6.48, 6.05], [9.91, 3.56, 0.55], [6.93, 2.23, 10.7], [4.83, 8.43, 9.09], [10.01, 7.13, 8.23], [5.85, 3.21, 4.66], [1.49, 10.19, 7.84], [1.71, 6.59, 0.39], [0.98, 8.1, 5.06], [6.08, 8.14, 3.31]]}}, "density": {"method": "The volume that VASP's r²SCAN+rVV10 gave after the learned potential's quench.", "known_error": "It was 4% from the measured density (root mean square) in 45 oxide glasses and dense films.", "g_per_cm3": 3.96}, "thermal_conductivity": {"method": "Calculated by the harmonic theory of Allen and Feldman, in r²SCAN+rVV10 without spin, by our plane-wave PAW DFT code. That relaxed the cell's atoms again at its volume, to 0.003 eV/Å, and found its force constants by perturbation theory, at 500 eV and Γ. They were interpolated to 4×4×4 wavevectors, with the long-ranged forces of the Born charges. A mode's diffusivity sums its couplings to the others by the heat flux, and we gave that sum's delta function a Gaussian's standard deviation of 1.3 meV, which is four spacings of the lower half of the modes. The modes have Bose–Einstein statistics, and the structure is frozen at every temperature. Anharmonicity, the long free paths of sound waves, any electrons' heat and a film's interfaces are left out.", "known_error": "It usually reads low, and it failed its check on films. For about 55 bulk oxide glasses at room temperature, it gave a median 0.8 of the measured value, and 0.65 to 1.1 for eight in ten. About a quarter of those were measured as diffusivities, which we multiplied by our own heat capacities. For 19 oxide and nitride films the median was 0.8 too, but that range was 0.5 to 1.6, and it predicted the changes between one laboratory's films no better than assuming none. In–Zn and In–Ga–Zn oxides read 0.45 to 0.75, and no oxide of Hf or Zr could be checked. Other temperatures are nearly unchecked, and the cold values can be much lower still, as Si₃N₄'s was at 100 K.", "at_300_k_w_per_m_k": 1.01, "along_x_y_and_z_at_300_k_w_per_m_k": [0.98, 1.0, 1.03], "by_temperature_w_per_m_k": {"100 K": 0.469, "150 K": 0.673, "200 K": 0.821, "250 K": 0.928, "300 K": 1.01, "400 K": 1.1, "500 K": 1.16, "600 K": 1.19}}, "dielectric_response": {"method": "Perturbation theory in r²SCAN+rVV10 by our DFT code, on a shifted 2×2×2 mesh, with the ions' part from the harmonic modes at Γ. One soft mode can dominate that part in a cell.", "known_error": "These weren't themselves checked against measurements. In 356 oxide cells both constants were a median 2% above those of a method in VASP, whose static constant erred by about 25% against measured oxides. That one was 1.6 to 1.8 times too high for five of nine films with much La or Zr, and only 0.4 to 0.6 of the four highest measured constants, those of Nb₂O₅, SrTa₂O₆, LaLuO₃ and a bismuth borate.", "electronic_dielectric_constant": 3.2, "static_dielectric_constant": 12.6, "mean_born_charges_e": {"Al": 2.71, "O": -2.04, "Y": 3.63}}, "run_times": ["r²SCAN+rVV10 relaxation, perturbation theory with a field and Allen–Feldman sums in our DFT code (100 atoms): 483 s on 16 vCPUs (AMD EPYC)."]}